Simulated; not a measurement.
{"formula": "Cs2BeSe2", "space_group": "Cmmm", "property": "effective masses", "method": {"name": "r²SCAN+rVV10 without spin–orbit coupling or phonons, as the bare bands' conductivity masses, averaged over each edge's carriers at 300 K", "program": "The DFT code and BoltzTraP2 26.3.1", "known_error": "In our tests against HSE06 with spin–orbit coupling, r²SCAN's mean masses were 8% off for the electrons of 12 semiconductors and 13% off for the holes of nine, which were mostly too light."}, "notes": ["A carrier's mass is the harmonic mean over directions.", "The distance to the next band is the least at one k-point, among the states within 0.1 eV of the edge.", "The remaining notes are on the crystal's structure and ground state.", "The gap in r²SCAN+rVV10 is typically 20 to 30% too narrow, by our tests."], "values": {"electron_mass_mₑ": 0.57, "electron_masses_by_direction_mₑ": {"along a": 0.45, "along c": 0.52, "along b": 0.9}, "electron_density_of_states_mass_mₑ": 0.82, "effective_density_of_conduction_states_at_300_K_per_cm3": 1.9e+19, "conduction_bottom_at": "Γ", "distance_to_the_next_conduction_band_eV": 0.08, "hole_mass_mₑ": 1.5, "hole_masses_by_direction_mₑ": {"along c": 0.63, "along b": 4.2, "along a": 5.5}, "hole_density_of_states_mass_mₑ": 2.2, "effective_density_of_valence_states_at_300_K_per_cm3": 8.3e+19, "valence_top_at": "Γ", "distance_to_the_next_valence_band_eV": 0.35}, "structure": {"cell": {"a": 8.066, "b": 9.49, "c": 4.622}, "sites": [["Cs", "4i", 0, 0.2164, 0], ["Be", "2c", 0.5, 0, 0.5], ["Se", "4h", 0.2552, 0, 0.5]], "relaxed_in": "r²SCAN+rVV10", "starting_structure": "a calculated one, made by putting other elements into a structure from the Materials Project or the Crystallography Open Database and relaxing it with the learned potential PET-OMat"}, "ground_state": {"method": "r²SCAN+rVV10", "program": "dft", "energy_above_hull_meV_per_atom": 84, "magnetic_order": "none"}, "notes_on_the_results": {"notes": ["The remaining notes are on the crystal's structure and ground state.", "The crystal's relaxation began in space group Pbam with 10 atoms in the primitive cell, and ended within 0.03 Å of the higher symmetry of space group Cmmm.", "The crystal lies 84 meV per atom above another structure of this formula, one built by analogy with a form of Cs₂BeO₂, in space group P2_1/c."]}, "run_times": {"this_property": ["r²SCAN+rVV10 single point with band energies, 2 runs (5 atoms, 54 k-points): 6 s (bands at 18 k-points) and 9 s (bands at 63 k-points) on 4 vCPUs (Intel Xeon).", "r²SCAN+rVV10 single point with band energies, 4 runs (5 atoms, 54 k-points): from 5 s (bands at 250 k-points) to 16 s (bands at 320 k-points) on 16 vCPUs, summing to 34 s.", "BoltzTraP2, band interpolation and Boltzmann transport (5 atoms, 4 bands, 567 irreducible k-points): 22 s on 4 vCPUs (AMD EPYC).", "Together these used 12 vCPU-minutes."]}}